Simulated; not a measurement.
{"series": "Ions by the loss of O from HfOFₙ, in the gas", "what_changes": "the number of F ligands, n", "about": "These values are gathered from the members' own records, and the series may have further members that aren't given here. A pair of members is compared in the methods that have both. The methods disagree on it if two put it in opposite orders, each by more than any stated margin, and it's otherwise too close to tell if one is within that margin. Signs are counted likewise. A percentage is null where the mean size is within the margin. Agreement between methods doesn't show that they're right.", "quantities": [{"quantity": "the threshold at 0 K of dissociative attachment, with the electron on what is lost, in eV", "methods_and_checks": ["A threshold is the least energy that an electron has to bring for the parts at rest, with no barrier or resonance calculated, and a negative one means that the step gives out energy. Single points in PySCF, in a triple-zeta basis with diffuse functions (quadruple zeta for CCSD(T)), on ωB97X-D3(BJ) structures, with a shared spin–orbit shift and, unless the value is vertical, zero-point energy. A member may never have been made. Each ion has the lowest form that any start reached. Other isomers weren't searched for, and may lie lower. Thresholds of attachment aren't checked against measurements."], "members": [{"member": "e⁻ + HfO → Hf + O⁻", "note": "The spin–orbit shift, which is only rough for a transition metal's ions, is 0.16 eV for this value. One determinant may give only part of the spin–orbit lowering of the free Hf, so thresholds that produce it may be too high.", "ωB97M-V": 6.73, "PBE0-D3(BJ)": 6.79, "r²SCAN-D4": 6.74, "B2GP-PLYP-D3(BJ)": 7.11, "CCSD(T)": 7.05}, {"member": "e⁻ + HfOF → HfF + O⁻", "ωB97M-V": 5.58, "PBE0-D3(BJ)": 5.93, "r²SCAN-D4": 6.17, "B2GP-PLYP-D3(BJ)": 6.02, "CCSD(T)": 5.81}, {"member": "e⁻ + HfOF2 → HfF2 + O⁻", "ωB97M-V": 5.26, "PBE0-D3(BJ)": 5.49, "r²SCAN-D4": 5.61, "B2GP-PLYP-D3(BJ)": 5.54, "CCSD(T)": 5.35}], "agreement": {"margin": 0.05, "all methods": {"on_each_member's_sign": {"agree": 3, "disagree": 0}, "on_each_pair's_order": {"agree": 3, "disagree": 0}}, "PBE0-D3(BJ) against ωB97M-V": {"on_each_member's_sign": {"agree": 3, "disagree": 0}, "on_each_pair's_order": {"agree": 3, "disagree": 0}, "mean_difference": 0.213, "mean_absolute_difference_as_percent_of_the_mean_size": 3.6, "mean_absolute_difference_in_changes_between_members_as_percent_of_their_mean_size": 19.7}, "r²SCAN-D4 against ωB97M-V": {"on_each_member's_sign": {"agree": 3, "disagree": 0}, "on_each_pair's_order": {"agree": 3, "disagree": 0}, "mean_difference": 0.317, "mean_absolute_difference_as_percent_of_the_mean_size": 5.4, "mean_absolute_difference_in_changes_between_members_as_percent_of_their_mean_size": 39.5}, "B2GP-PLYP-D3(BJ) against ωB97M-V": {"on_each_member's_sign": {"agree": 3, "disagree": 0}, "on_each_pair's_order": {"agree": 3, "disagree": 0}, "mean_difference": 0.367, "mean_absolute_difference_as_percent_of_the_mean_size": 6.3, "mean_absolute_difference_in_changes_between_members_as_percent_of_their_mean_size": 10.9}, "CCSD(T) against ωB97M-V": {"on_each_member's_sign": {"agree": 3, "disagree": 0}, "on_each_pair's_order": {"agree": 3, "disagree": 0}, "mean_difference": 0.213, "mean_absolute_difference_as_percent_of_the_mean_size": 3.6, "mean_absolute_difference_in_changes_between_members_as_percent_of_their_mean_size": 15.6}}}, {"quantity": "the threshold at 0 K of dissociative ionisation, in eV", "methods_and_checks": ["A threshold is the least energy that an electron has to bring for the parts at rest, with no barrier or resonance calculated, and a negative one means that the step gives out energy. Single points in PySCF, in a triple-zeta basis with diffuse functions (quadruple zeta for CCSD(T)), on ωB97X-D3(BJ) structures, with a shared spin–orbit shift and, unless the value is vertical, zero-point energy. A member may never have been made. Each ion has the lowest form that any start reached. Other isomers weren't searched for, and may lie lower. The check that follows covers only the members that are marked as within it. On 16 measured thresholds of dissociative ionisation (of halomethanes, three hydrides and three carbonyls), ωB97M-V is off by a mean of 0.25 eV (2.1%), which passes the limit of 3% that was set beforehand, as do its trends."], "members": [{"member": "e⁻ + HfO → Hf⁺ + O + 2 e⁻", "note": "The spin–orbit shift, which is only rough for a transition metal's ions, is 0.34 eV for this value. In ωB97M-V, Hf⁺ is a mixture of spins (⟨S²⟩ is 0.91, against 0.75 for a pure doublet), and no energy is corrected for that. Its own record has more doubts.", "ωB97M-V": 14.66, "PBE0-D3(BJ)": 14.73, "r²SCAN-D4": 14.78, "B2GP-PLYP-D3(BJ)": 14.98, "CCSD(T)": 14.87}, {"member": "e⁻ + HfOF → HfF⁺ + O + 2 e⁻", "note": "In ωB97M-V, HfF⁺ is a mixture of spins (⟨S²⟩ is 0.38, against 0.00 for a pure singlet), and no energy is corrected for that.", "ωB97M-V": 14.19, "PBE0-D3(BJ)": 14.41, "r²SCAN-D4": 14.67, "B2GP-PLYP-D3(BJ)": 14.54, "CCSD(T)": 14.42}, {"member": "e⁻ + HfOF2 → HfF2⁺ + O + 2 e⁻", "ωB97M-V": 14.5, "PBE0-D3(BJ)": 14.38, "r²SCAN-D4": 14.59, "B2GP-PLYP-D3(BJ)": 14.6, "CCSD(T)": 14.6}], "agreement": {"margin": 0.05, "all methods": {"on_each_member's_sign": {"agree": 3, "disagree": 0}, "on_each_pair's_order": {"agree": 2, "disagree": 1}}, "PBE0-D3(BJ) against ωB97M-V": {"on_each_member's_sign": {"agree": 3, "disagree": 0}, "on_each_pair's_order": {"agree": 2, "disagree": 0, "too_close_to_tell": 1}, "mean_difference": 0.0567, "mean_absolute_difference_as_percent_of_the_mean_size": 0.9, "mean_absolute_difference_in_changes_between_members_as_percent_of_their_mean_size": 72.3}, "r²SCAN-D4 against ωB97M-V": {"on_each_member's_sign": {"agree": 3, "disagree": 0}, "on_each_pair's_order": {"agree": 2, "disagree": 1}, "mean_difference": 0.23, "mean_absolute_difference_as_percent_of_the_mean_size": 1.6, "mean_absolute_difference_in_changes_between_members_as_percent_of_their_mean_size": 83.0}, "B2GP-PLYP-D3(BJ) against ωB97M-V": {"on_each_member's_sign": {"agree": 3, "disagree": 0}, "on_each_pair's_order": {"agree": 3, "disagree": 0}, "mean_difference": 0.257, "mean_absolute_difference_as_percent_of_the_mean_size": 1.8, "mean_absolute_difference_in_changes_between_members_as_percent_of_their_mean_size": 53.2}, "CCSD(T) against ωB97M-V": {"on_each_member's_sign": {"agree": 3, "disagree": 0}, "on_each_pair's_order": {"agree": 3, "disagree": 0}, "mean_difference": 0.18, "mean_absolute_difference_as_percent_of_the_mean_size": 1.2, "mean_absolute_difference_in_changes_between_members_as_percent_of_their_mean_size": 27.7}}}, {"quantity": "the threshold at 0 K of dissociative attachment, with the electron on what remains, in eV", "methods_and_checks": ["A threshold is the least energy that an electron has to bring for the parts at rest, with no barrier or resonance calculated, and a negative one means that the step gives out energy. Single points in PySCF, in a triple-zeta basis with diffuse functions (quadruple zeta for CCSD(T)), on ωB97X-D3(BJ) structures, with a shared spin–orbit shift and, unless the value is vertical, zero-point energy. A member may never have been made. Each ion has the lowest form that any start reached. Other isomers weren't searched for, and may lie lower. Thresholds of attachment aren't checked against measurements."], "members": [{"member": "e⁻ + HfOF → HfF⁻ + O", "ωB97M-V": 7.06, "PBE0-D3(BJ)": 7.08, "r²SCAN-D4": 7.36, "B2GP-PLYP-D3(BJ)": 7.35, "CCSD(T)": 7.09}, {"member": "e⁻ + HfOF2 → HfF2⁻ + O", "ωB97M-V": 5.93, "PBE0-D3(BJ)": 5.94, "r²SCAN-D4": 6.25, "B2GP-PLYP-D3(BJ)": 6.08, "CCSD(T)": 5.97}], "agreement": {"margin": 0.05, "all methods": {"on_each_member's_sign": {"agree": 2, "disagree": 0}, "on_each_pair's_order": {"agree": 1, "disagree": 0}}, "PBE0-D3(BJ) against ωB97M-V": {"on_each_member's_sign": {"agree": 2, "disagree": 0}, "on_each_pair's_order": {"agree": 1, "disagree": 0}, "mean_difference": 0.015, "mean_absolute_difference_as_percent_of_the_mean_size": 0.2, "mean_absolute_difference_in_changes_between_members_as_percent_of_their_mean_size": 0.9}, "r²SCAN-D4 against ωB97M-V": {"on_each_member's_sign": {"agree": 2, "disagree": 0}, "on_each_pair's_order": {"agree": 1, "disagree": 0}, "mean_difference": 0.31, "mean_absolute_difference_as_percent_of_the_mean_size": 4.8, "mean_absolute_difference_in_changes_between_members_as_percent_of_their_mean_size": 1.8}, "B2GP-PLYP-D3(BJ) against ωB97M-V": {"on_each_member's_sign": {"agree": 2, "disagree": 0}, "on_each_pair's_order": {"agree": 1, "disagree": 0}, "mean_difference": 0.22, "mean_absolute_difference_as_percent_of_the_mean_size": 3.4, "mean_absolute_difference_in_changes_between_members_as_percent_of_their_mean_size": 12.4}, "CCSD(T) against ωB97M-V": {"on_each_member's_sign": {"agree": 2, "disagree": 0}, "on_each_pair's_order": {"agree": 1, "disagree": 0}, "mean_difference": 0.035, "mean_absolute_difference_as_percent_of_the_mean_size": 0.5, "mean_absolute_difference_in_changes_between_members_as_percent_of_their_mean_size": 0.9}}}]}